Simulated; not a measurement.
{"formula": "Sc4ZnC2Bi", "space_group": "P-6m2", "property": "a calculation that gave no result", "of": {"calculation": "magnetocrystalline anisotropy", "settings": {"functional": "r2SCAN", "self-consistent": false}}, "method": {"name": "magnetocrystalline anisotropy, for the crystal as relaxed in r²SCAN", "program": "dft"}, "notes": ["The remaining notes are on the crystal's structure and ground state.", "r²SCAN can give a metal moments that are too large, or that the real one lacks, and can choose the wrong order."], "caution": "The crystal's structure or ground state is in some doubt; see the notes after the results.", "structure": {"cell": {"a": 3.403, "c": 14.304}, "sites": [["Sc", "2g", 0, 0, 0.3242], ["Sc", "2h", "1/3", "2/3", 0.157], ["Zn", "1a", 0, 0, 0], ["C", "2i", "2/3", "1/3", 0.2437], ["Bi", "1d", "1/3", "2/3", 0.5]], "relaxed_in": "r²SCAN", "starting_structure": "a calculated one from the Open Quantum Materials Database"}, "ground_state": {"method": "r²SCAN", "program": "dft", "energy_above_hull_meV_per_atom": 80, "magnetic_order": "antiferromagnetic", "kind_of_order_is_decided_in_this_method": false}, "notes_on_the_results": {"notes": ["The anisotropy is not settled, since the spins' response to spin–orbit coupling could not be solved.", "The remaining notes are on the crystal's structure and ground state.", "The magnetic order is undecided, since the lowest states are too close to rank with confidence."]}, "run_times": {"this_calculation": ["r²SCAN single point with force-theorem magnetic anisotropy, stopped by an error (16 atoms, 242 k-points, spin-polarised): 90 s on 16 vCPUs (Intel Xeon)."]}}